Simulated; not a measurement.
{"material": "amorphous Hf₀.₈Mg₀.₂O₁.₈ on GaN", "family": "amorphous insulators on GaN and silicon carbide", "design": {"channel": "GaN", "host": "Hf", "guest": "Mg", "share": 0.2, "nitrogen": 0}, "what": "one periodic stack of amorphous Hf₀.₈Mg₀.₂O₁.₈ and GaN(0001), with two interfaces", "formula": "Ga120Hf32Mg8H18N120O81", "method": "Quenched from the melt with the learned potential PET-MAD, and partly relaxed in r²SCAN with the channel's inner planes held. The barriers use this stack's line-up, HSE06 edges for the channel, and dielectric-dependent PBE0 edges for the vibrating glass. The channel is two mirrored halves, whose backs are capped with hydrogen and face each other across a gap.", "check_against_measurements": {"summary": "Barriers for holes were compared with 18 photoemission values from three groups, mostly of simple oxides on GaN. A change of insulator within one group's values was 0.63 eV off, against 1.03 eV for predicting no change, but among the metal oxides alone it was hardly better than predicting no change. Barriers for electrons failed the same check (1.6 eV off, no better than no change), and oxynitrides, the interface's own dipole and the other properties are unchecked.", "properties": {"barrier for holes": {"bar": "missed, with an error in a change of 0.63 eV, where 0.5 was allowed and predicting no change gives 1.03", "least_change_taken_as_resolved": "0.65 eV"}}, "failed": {"barrier for electrons": "an error in a change of 1.63 eV, against a bar of 0.50 and 1.60 for predicting no change"}}, "caveats": ["The hybrid's gaps of these glasses can miss those of real films by about 2 eV either way. Silica's is 9.9 eV against a measured 8.9 (Afanas'ev and Stesmans, 2000), and MgO's barriers on GaN are 2.3 eV for holes and 0.1 for electrons, against a measured 1.2 and 2.8 (Supardan and colleagues, 2019)."], "caution": "Some of these results are doubtful; see the notes after them.", "against_photoemission": "This very pair wasn't compared. In the check's HfO₂ on GaN, the barrier for holes is 0.31 eV above the median of 2 series of measurements (whose values span 1.3 eV). This design may miss by another amount.", "quench_ps": 13.8, "barriers_ev": {"electrons": 1.986, "holes": 1.048}, "r2scan_gap_at_one_k_point_ev": 1.989, "largest_force_left_ev_angstrom": 0.067, "structure_from_learned_potential": {"lattice_angstrom": [[9.567, 5.524, 0.0], [-9.567, 5.524, 0.0], [0.0, 0.0, 46.756]], "sites_fractional": [["Ga", 0.9986, 0.5024, 0.6006], ["Ga", 0.1622, 0.8362, 0.6006], ["Ga", 0.9973, 0.0035, 0.6001], ["Ga", 0.1622, 0.3326, 0.5999], ["Ga", 0.3299, 0.6687, 0.5993], ["Ga", 0.3316, 0.1699, 0.5996], ["Ga", 0.4962, 0.5001, 0.5997], ["Ga", 0.665, 0.8342, 0.6], ["Ga", 0.4965, 0.0007, 0.5992], ["Ga", 0.6639, 0.3346, 0.6006], ["Ga", 0.8318, 0.6676, 0.5999], ["Ga", 0.8313, 0.1691, 0.6008], ["N", 0.1634, 0.6701, 0.5864], ["N", 0.3299, 0.0009, 0.5865], ["N", 0.1649, 0.1676, 0.5862], ["N", 0.3314, 0.5013, 0.586], ["N", 0.4982, 0.8343, 0.5861], ["N", 0.4992, 0.3361, 0.5862], ["N", 0.6642, 0.6669, 0.5869], ["N", 0.8303, 0.0019, 0.5863], ["N", 0.6634, 0.169, 0.5866], ["N", 0.8305, 0.5003, 0.5865], ["N", 0.9967, 0.8346, 0.5863], ["N", 0.9963, 0.335, 0.5867], ["Ga", 0.166, 0.6672, 0.5448], ["Ga", 0.3326, 0.9998, 0.5447], ["Ga", 0.1664, 0.1667, 0.5446], ["Ga", 0.3331, 0.5001, 0.5446], ["Ga", 0.4999, 0.8333, 0.5445], ["Ga", 0.5003, 0.3338, 0.5446], ["Ga", 0.6665, 0.6667, 0.5448], ["Ga", 0.8331, 0.0004, 0.5447], ["Ga", 0.6666, 0.1673, 0.5448], ["Ga", 0.8331, 0.5, 0.5448], ["Ga", 0.9998, 0.8335, 0.5447], ["Ga", 0.9994, 0.3336, 0.5449], ["N", 0.0, 0.5, 0.5309], ["N", 0.1667, 0.8333, 0.5309], ["N", 0.0, 0.0, 0.5309], ["N", 0.1667, 0.3333, 0.5309], ["N", 0.3333, 0.6667, 0.5309], ["N", 0.3333, 0.1667, 0.5309], ["N", 0.5, 0.5, 0.5309], ["N", 0.6667, 0.8333, 0.5309], ["N", 0.5, 0.0, 0.5309], ["N", 0.6667, 0.3333, 0.5309], ["N", 0.8333, 0.6667, 0.5309], ["N", 0.8333, 0.1667, 0.5309], ["Ga", 0.0, 0.5, 0.489], ["Ga", 0.1667, 0.8333, 0.489], ["Ga", 0.0, 0.0, 0.489], ["Ga", 0.1667, 0.3333, 0.489], ["Ga", 0.3333, 0.6667, 0.489], ["Ga", 0.3333, 0.1667, 0.489], ["Ga", 0.5, 0.5, 0.489], ["Ga", 0.6667, 0.8333, 0.489], ["Ga", 0.5, 0.0, 0.489], ["Ga", 0.6667, 0.3333, 0.489], ["Ga", 0.8333, 0.6667, 0.489], ["Ga", 0.8333, 0.1667, 0.489], ["N", 0.1667, 0.6667, 0.4753], ["N", 0.3333, 1.0, 0.4753], ["N", 0.1667, 0.1667, 0.4753], ["N", 0.3333, 0.5, 0.4753], ["N", 0.5, 0.8333, 0.4753], ["N", 0.5, 0.3333, 0.4753], ["N", 0.6667, 0.6667, 0.4753], ["N", 0.8333, 1.0, 0.4753], ["N", 0.6667, 0.1667, 0.4753], ["N", 0.8333, 0.5, 0.4753], ["N", 0.0, 0.8333, 0.4753], ["N", 1.0, 0.3333, 0.4753], ["Ga", 0.1667, 0.6667, 0.4334], ["Ga", 0.3333, 1.0, 0.4334], ["Ga", 0.1667, 0.1667, 0.4334], ["Ga", 0.3333, 0.5, 0.4334], ["Ga", 0.5, 0.8333, 0.4334], ["Ga", 0.5, 0.3333, 0.4334], ["Ga", 0.6667, 0.6667, 0.4334], ["Ga", 0.8333, 1.0, 0.4334], ["Ga", 0.6667, 0.1667, 0.4334], ["Ga", 0.8333, 0.5, 0.4334], ["Ga", 0.0, 0.8333, 0.4334], ["Ga", 1.0, 0.3333, 0.4334], ["N", 0.0, 0.5, 0.4198], ["N", 0.1667, 0.8333, 0.4198], ["N", 0.0, 0.0, 0.4198], ["N", 0.1667, 0.3333, 0.4198], ["N", 0.3333, 0.6667, 0.4198], ["N", 0.3333, 0.1667, 0.4198], ["N", 0.5, 0.5, 0.4198], ["N", 0.6667, 0.8333, 0.4198], ["N", 0.5, 0.0, 0.4198], ["N", 0.6667, 0.3333, 0.4198], ["N", 0.8333, 0.6667, 0.4198], ["N", 0.8333, 0.1667, 0.4198], ["Ga", 0.0, 0.5, 0.3779], ["Ga", 0.1667, 0.8333, 0.3779], ["Ga", 0.0, 0.0, 0.3779], ["Ga", 0.1667, 0.3333, 0.3779], ["Ga", 0.3333, 0.6667, 0.3779], ["Ga", 0.3333, 0.1667, 0.3779], ["Ga", 0.5, 0.5, 0.3779], ["Ga", 0.6667, 0.8333, 0.3779], ["Ga", 0.5, 0.0, 0.3779], ["Ga", 0.6667, 0.3333, 0.3779], ["Ga", 0.8333, 0.6667, 0.3779], ["Ga", 0.8333, 0.1667, 0.3779], ["N", 0.1667, 0.6667, 0.3642], ["N", 0.3333, 1.0, 0.3642], ["N", 0.1667, 0.1667, 0.3642], ["N", 0.3333, 0.5, 0.3642], ["N", 0.5, 0.8333, 0.3642], ["N", 0.5, 0.3333, 0.3642], ["N", 0.6667, 0.6667, 0.3642], ["N", 0.8333, 1.0, 0.3642], ["N", 0.6667, 0.1667, 0.3642], ["N", 0.8333, 0.5, 0.3642], ["N", 0.0, 0.8333, 0.3642], ["N", 1.0, 0.3333, 0.3642], ["H", 0.3333, 1.0, 0.3424], ["H", 0.1667, 0.1667, 0.3424], ["H", 0.3333, 0.5, 0.3424], ["H", 0.5, 0.8333, 0.3424], ["H", 0.6667, 0.6667, 0.3424], ["H", 0.6667, 0.1667, 0.3424], ["H", 0.8333, 0.5, 0.3424], ["H", 0.0, 0.8333, 0.3424], ["H", 1.0, 0.3333, 0.3424], ["Ga", 0.9975, 0.4949, 0.9986], ["Ga", 0.1645, 0.8289, 0.9991], ["Ga", 0.9985, 0.9971, 0.9997], ["Ga", 0.167, 0.3307, 0.9989], ["Ga", 0.3267, 0.659, 0.0009], ["Ga", 0.3322, 0.1646, 0.9992], ["Ga", 0.4961, 0.4993, 0.999], ["Ga", 0.6635, 0.8313, 0.9992], ["Ga", 0.4979, 0.995, 0.0083], ["Ga", 0.6607, 0.3278, 0.9989], ["Ga", 0.8314, 0.6636, 0.0072], ["Ga", 0.8353, 0.163, 0.0004], ["N", 0.1606, 0.6621, 0.0139], ["N", 0.331, 0.9975, 0.014], ["N", 0.1661, 0.1626, 0.0137], ["N", 0.3299, 0.4953, 0.0146], ["N", 0.495, 0.8271, 0.015], ["N", 0.4985, 0.3324, 0.013], ["N", 0.6646, 0.6647, 0.0139], ["N", 0.8308, 0.9951, 0.0137], ["N", 0.667, 0.1637, 0.014], ["N", 0.8289, 0.4939, 0.0132], ["N", 0.9989, 0.8312, 0.0141], ["N", 0.0002, 0.3314, 0.0137], ["Ga", 0.1658, 0.6659, 0.0552], ["Ga", 0.3312, 0.0001, 0.0562], ["Ga", 0.1669, 0.167, 0.0551], ["Ga", 0.3324, 0.4986, 0.0556], ["Ga", 0.4993, 0.8306, 0.0567], ["Ga", 0.4997, 0.3335, 0.0549], ["Ga", 0.6645, 0.6662, 0.0561], ["Ga", 0.8332, 0.9993, 0.0553], ["Ga", 0.6688, 0.1681, 0.0563], ["Ga", 0.8334, 0.4976, 0.0559], ["Ga", 0.0015, 0.835, 0.0562], ["Ga", 0.0014, 0.3338, 0.0552], ["N", 0.0, 0.5, 0.0692], ["N", 0.1667, 0.8333, 0.0692], ["N", 0.0, 0.0, 0.0692], ["N", 0.1667, 0.3333, 0.0692], ["N", 0.3333, 0.6667, 0.0692], ["N", 0.3333, 0.1667, 0.0692], ["N", 0.5, 0.5, 0.0692], ["N", 0.6667, 0.8333, 0.0692], ["N", 0.5, 0.0, 0.0692], ["N", 0.6667, 0.3333, 0.0692], ["N", 0.8333, 0.6667, 0.0692], ["N", 0.8333, 0.1667, 0.0692], ["Ga", 0.0, 0.5, 0.1111], ["Ga", 0.1667, 0.8333, 0.1111], ["Ga", 0.0, 0.0, 0.1111], ["Ga", 0.1667, 0.3333, 0.1111], ["Ga", 0.3333, 0.6667, 0.1111], ["Ga", 0.3333, 0.1667, 0.1111], ["Ga", 0.5, 0.5, 0.1111], ["Ga", 0.6667, 0.8333, 0.1111], ["Ga", 0.5, 0.0, 0.1111], ["Ga", 0.6667, 0.3333, 0.1111], ["Ga", 0.8333, 0.6667, 0.1111], ["Ga", 0.8333, 0.1667, 0.1111], ["N", 0.1667, 0.6667, 0.1248], ["N", 0.3333, 1.0, 0.1248], ["N", 0.1667, 0.1667, 0.1248], ["N", 0.3333, 0.5, 0.1248], ["N", 0.5, 0.8333, 0.1248], ["N", 0.5, 0.3333, 0.1248], ["N", 0.6667, 0.6667, 0.1248], ["N", 0.8333, 1.0, 0.1248], ["N", 0.6667, 0.1667, 0.1248], ["N", 0.8333, 0.5, 0.1248], ["N", 0.0, 0.8333, 0.1248], ["N", 1.0, 0.3333, 0.1248], ["Ga", 0.1667, 0.6667, 0.1666], ["Ga", 0.3333, 1.0, 0.1666], ["Ga", 0.1667, 0.1667, 0.1666], ["Ga", 0.3333, 0.5, 0.1666], ["Ga", 0.5, 0.8333, 0.1666], ["Ga", 0.5, 0.3333, 0.1666], ["Ga", 0.6667, 0.6667, 0.1666], ["Ga", 0.8333, 1.0, 0.1666], ["Ga", 0.6667, 0.1667, 0.1666], ["Ga", 0.8333, 0.5, 0.1666], ["Ga", 0.0, 0.8333, 0.1666], ["Ga", 1.0, 0.3333, 0.1666], ["N", 0.0, 0.5, 0.1803], ["N", 0.1667, 0.8333, 0.1803], ["N", 0.0, 0.0, 0.1803], ["N", 0.1667, 0.3333, 0.1803], ["N", 0.3333, 0.6667, 0.1803], ["N", 0.3333, 0.1667, 0.1803], ["N", 0.5, 0.5, 0.1803], ["N", 0.6667, 0.8333, 0.1803], ["N", 0.5, 0.0, 0.1803], ["N", 0.6667, 0.3333, 0.1803], ["N", 0.8333, 0.6667, 0.1803], ["N", 0.8333, 0.1667, 0.1803], ["Ga", 0.0, 0.5, 0.2222], ["Ga", 0.1667, 0.8333, 0.2222], ["Ga", 0.0, 0.0, 0.2222], ["Ga", 0.1667, 0.3333, 0.2222], ["Ga", 0.3333, 0.6667, 0.2222], ["Ga", 0.3333, 0.1667, 0.2222], ["Ga", 0.5, 0.5, 0.2222], ["Ga", 0.6667, 0.8333, 0.2222], ["Ga", 0.5, 0.0, 0.2222], ["Ga", 0.6667, 0.3333, 0.2222], ["Ga", 0.8333, 0.6667, 0.2222], ["Ga", 0.8333, 0.1667, 0.2222], ["N", 0.1667, 0.6667, 0.2359], ["N", 0.3333, 1.0, 0.2359], ["N", 0.1667, 0.1667, 0.2359], ["N", 0.3333, 0.5, 0.2359], ["N", 0.5, 0.8333, 0.2359], ["N", 0.5, 0.3333, 0.2359], ["N", 0.6667, 0.6667, 0.2359], ["N", 0.8333, 1.0, 0.2359], ["N", 0.6667, 0.1667, 0.2359], ["N", 0.8333, 0.5, 0.2359], ["N", 0.0, 0.8333, 0.2359], ["N", 1.0, 0.3333, 0.2359], ["H", 0.3333, 1.0, 0.2577], ["H", 0.1667, 0.1667, 0.2577], ["H", 0.3333, 0.5, 0.2577], ["H", 0.5, 0.8333, 0.2577], ["H", 0.6667, 0.6667, 0.2577], ["H", 0.6667, 0.1667, 0.2577], ["H", 0.8333, 0.5, 0.2577], ["H", 0.0, 0.8333, 0.2577], ["H", 1.0, 0.3333, 0.2577], ["O", 0.8041, 0.154, 0.6395], ["O", 0.9313, 0.3732, 0.754], ["O", 0.0118, 0.8665, 0.8135], ["Hf", 0.8342, 0.502, 0.6646], ["O", 0.4799, 0.5125, 0.961], ["O", 0.6994, 0.2693, 0.8462], ["Mg", 0.6414, 0.6703, 0.6627], ["Hf", 0.4885, 0.1718, 0.9305], ["O", 0.0046, 0.6853, 0.6853], ["Hf", 0.6555, 0.9958, 0.6579], ["Mg", 0.1662, 0.6821, 0.66], ["O", 0.0031, 0.9979, 0.9605], ["Hf", 0.925, 0.6364, 0.8948], ["Hf", 0.5937, 0.6365, 0.8211], ["O", 0.6258, 0.8164, 0.9621], ["O", 0.3295, 0.3358, 0.686], ["O", 0.0307, 0.0465, 0.8582], ["Hf", 0.5227, 0.4731, 0.8822], ["Mg", 0.1171, 0.5242, 0.7733], ["Hf", 0.7312, 0.3384, 0.7566], ["O", 0.727, 0.3808, 0.7972], ["O", 0.405, 0.2645, 0.8576], ["O", 0.8299, 0.67, 0.6403], ["Hf", 0.8887, 0.9365, 0.8244], ["O", 0.1247, 0.6952, 0.9044], ["Hf", 0.871, 0.4471, 0.8319], ["O", 0.3446, 0.1575, 0.9599], ["O", 0.2743, 0.9681, 0.7403], ["O", 0.6537, 0.8298, 0.6399], ["O", 0.1592, 0.8263, 0.9609], ["O", 0.1682, 0.34, 0.6384], ["Hf", 0.3577, 0.0564, 0.7787], ["O", 0.6611, 0.5093, 0.6857], ["Hf", 0.3232, 0.3883, 0.7748], ["O", 0.2092, 0.9213, 0.8576], ["O", 0.1159, 0.9773, 0.6956], ["O", 0.0002, 0.3868, 0.8487], ["O", 0.4528, 0.8446, 0.7431], ["O", 0.8054, 0.7911, 0.6886], ["O", 0.8493, 0.386, 0.6966], ["O", 0.4928, 0.1148, 0.8126], ["O", 0.319, 0.0214, 0.9059], ["O", 0.6468, 0.1418, 0.9183], ["O", 0.6571, 0.2951, 0.9604], ["O", 0.1836, 0.3228, 0.8639], ["Mg", 0.1373, 0.9587, 0.9365], ["Hf", 0.7423, 0.6604, 0.7237], ["Hf", 0.1203, 0.7737, 0.8244], ["O", 0.2448, 0.2339, 0.746], ["O", 0.8301, 0.0889, 0.84], ["O", 0.9815, 0.4889, 0.9593], ["Mg", 0.3409, 0.3473, 0.9377], ["O", 0.4472, 0.1486, 0.6896], ["Hf", 0.1752, 0.1806, 0.7074], ["O", 0.6958, 0.4754, 0.7418], ["O", 0.3082, 0.6437, 0.9623], ["O", 0.1631, 0.1479, 0.9123], ["O", 0.4026, 0.5093, 0.9089], ["O", 0.7362, 0.8072, 0.7966], ["O", 0.6404, 0.4971, 0.8427], ["O", 0.8601, 0.1745, 0.9614], ["Hf", 0.5794, 0.8239, 0.773], ["Hf", 0.4743, 0.6761, 0.937], ["O", 0.9344, 0.7537, 0.7394], ["O", 0.033, 0.5754, 0.805], ["Hf", 0.3086, 0.8353, 0.8834], ["O", 0.5167, 0.9524, 0.8655], ["O", 0.0363, 0.24, 0.7079], ["O", 0.9767, 0.2945, 0.9103], ["O", 0.9901, 0.9935, 0.6388], ["Hf", 0.4629, 0.0125, 0.7169], ["O", 0.1604, 0.8476, 0.641], ["Mg", 0.3351, 0.0053, 0.6572], ["O", 0.4916, 0.9908, 0.6393], ["Mg", 0.6094, 0.9607, 0.9043], ["O", 0.6454, 0.9996, 0.7945], ["O", 0.4069, 0.8115, 0.9167], ["O", 0.9914, 0.5237, 0.6398], ["Mg", 0.1626, 0.666, 0.9439], ["O", 0.7542, 0.7935, 0.8505], ["O", 0.9696, 0.8314, 0.9092], ["Hf", 0.4923, 0.3247, 0.6663], ["O", 0.5435, 0.1524, 0.7522], ["O", 0.2625, 0.8701, 0.7955], ["O", 0.199, 0.4213, 0.8013], ["O", 0.6277, 0.0224, 0.6984], ["O", 0.135, 0.6291, 0.7356], ["Hf", 0.5258, 0.3106, 0.8212], ["O", 0.8272, 0.4439, 0.9063], ["Hf", 0.3497, 0.6705, 0.7178], ["Hf", 0.0168, 0.4064, 0.714], ["O", 0.4373, 0.5567, 0.8511], ["O", 0.3382, 0.2131, 0.7959], ["O", 0.7198, 0.6166, 0.8951], ["O", 0.9398, 0.6283, 0.8527], ["O", 0.3085, 0.6523, 0.6384], ["O", 0.4657, 0.646, 0.6888], ["Hf", 0.2271, 0.1042, 0.8747], ["O", 0.6222, 0.791, 0.9059], ["O", 0.1668, 0.3057, 0.9599], ["O", 0.6217, 0.7177, 0.7429], ["O", 0.4853, 0.3243, 0.912], ["O", 0.4869, 0.4959, 0.6407], ["Hf", 0.9773, 0.8512, 0.6639], ["O", 0.5129, 0.4661, 0.7945], ["O", 0.3066, 0.8327, 0.6951], ["O", 0.3607, 0.178, 0.6384], ["O", 0.2393, 0.686, 0.8508], ["O", 0.1869, 0.5351, 0.6887], ["O", 0.861, 0.0385, 0.9019], ["Hf", 0.3099, 0.4947, 0.6599], ["Hf", 0.1108, 0.7931, 0.7221], ["Hf", 0.8317, 0.3186, 0.9349], ["O", 0.2875, 0.5133, 0.7474], ["Hf", 0.006, 0.154, 0.9371], ["O", 0.4578, 0.6804, 0.8002], ["Hf", 0.2288, 0.4965, 0.8418], ["Hf", 0.6316, 0.0712, 0.8331], ["O", 0.6654, 0.3564, 0.6411], ["Hf", 0.8039, 0.8364, 0.8924], ["Hf", 0.9788, 0.209, 0.8708]]}, "structure_after_r2scan": {"lattice_angstrom": [[9.567, 5.524, 0.0], [-9.567, 5.524, 0.0], [0.0, 0.0, 46.756]], "sites_fractional": [["Ga", 0.0015, 0.502, 0.6004], ["Ga", 0.1657, 0.8358, 0.6004], ["Ga", 0.9998, 0.0025, 0.5996], ["Ga", 0.1652, 0.3321, 0.6], ["Ga", 0.3331, 0.6674, 0.5993], ["Ga", 0.3351, 0.1696, 0.5998], ["Ga", 0.4993, 0.4997, 0.5996], ["Ga", 0.6678, 0.8335, 0.5999], ["Ga", 0.4992, 0.0002, 0.5993], ["Ga", 0.6679, 0.3348, 0.6006], ["Ga", 0.8355, 0.6673, 0.6002], ["Ga", 0.8335, 0.1679, 0.6005], ["N", 0.1668, 0.6697, 0.5864], ["N", 0.333, 0.0008, 0.5864], ["N", 0.1682, 0.1673, 0.5862], ["N", 0.3343, 0.5006, 0.5859], ["N", 0.5008, 0.8339, 0.5862], ["N", 0.5027, 0.3359, 0.5863], ["N", 0.6676, 0.6665, 0.5869], ["N", 0.8327, 0.0011, 0.5861], ["N", 0.6658, 0.1686, 0.5866], ["N", 0.8337, 0.5003, 0.5865], ["N", 0.9998, 0.8339, 0.5862], ["N", 0.9992, 0.3345, 0.5868], ["Ga", 0.1665, 0.6672, 0.5448], ["Ga", 0.333, 0.9999, 0.5447], ["Ga", 0.167, 0.1668, 0.5447], ["Ga", 0.3335, 0.5, 0.5446], ["Ga", 0.5001, 0.8333, 0.5446], ["Ga", 0.5007, 0.3338, 0.5447], ["Ga", 0.6669, 0.6667, 0.5449], ["Ga", 0.8333, 0.0003, 0.5447], ["Ga", 0.6667, 0.1673, 0.5449], ["Ga", 0.8333, 0.5, 0.5449], ["Ga", 0.0001, 0.8333, 0.5447], ["Ga", 0.9998, 0.3335, 0.5449], ["N", 0.0, 0.5, 0.5309], ["N", 0.1667, 0.8333, 0.5309], ["N", 0.0, 0.0, 0.5309], ["N", 0.1667, 0.3333, 0.5309], ["N", 0.3333, 0.6667, 0.5309], ["N", 0.3333, 0.1667, 0.5309], ["N", 0.5, 0.5, 0.5309], ["N", 0.6667, 0.8333, 0.5309], ["N", 0.5, 0.0, 0.5309], ["N", 0.6667, 0.3333, 0.5309], ["N", 0.8333, 0.6667, 0.5309], ["N", 0.8333, 0.1667, 0.5309], ["Ga", 0.0, 0.5, 0.489], ["Ga", 0.1667, 0.8333, 0.489], ["Ga", 0.0, 0.0, 0.489], ["Ga", 0.1667, 0.3333, 0.489], ["Ga", 0.3333, 0.6667, 0.489], ["Ga", 0.3333, 0.1667, 0.489], ["Ga", 0.5, 0.5, 0.489], ["Ga", 0.6667, 0.8333, 0.489], ["Ga", 0.5, 0.0, 0.489], ["Ga", 0.6667, 0.3333, 0.489], ["Ga", 0.8333, 0.6667, 0.489], ["Ga", 0.8333, 0.1667, 0.489], ["N", 0.1667, 0.6667, 0.4753], ["N", 0.3333, 1.0, 0.4753], ["N", 0.1667, 0.1667, 0.4753], ["N", 0.3333, 0.5, 0.4753], ["N", 0.5, 0.8333, 0.4753], ["N", 0.5, 0.3333, 0.4753], ["N", 0.6667, 0.6667, 0.4753], ["N", 0.8333, 1.0, 0.4753], ["N", 0.6667, 0.1667, 0.4753], ["N", 0.8333, 0.5, 0.4753], ["N", 0.0, 0.8333, 0.4753], ["N", 1.0, 0.3333, 0.4753], ["Ga", 0.1667, 0.6667, 0.4334], ["Ga", 0.3333, 1.0, 0.4334], ["Ga", 0.1667, 0.1667, 0.4334], ["Ga", 0.3333, 0.5, 0.4334], ["Ga", 0.5, 0.8333, 0.4334], ["Ga", 0.5, 0.3333, 0.4334], ["Ga", 0.6667, 0.6667, 0.4334], ["Ga", 0.8333, 1.0, 0.4334], ["Ga", 0.6667, 0.1667, 0.4334], ["Ga", 0.8333, 0.5, 0.4334], ["Ga", 0.0, 0.8333, 0.4334], ["Ga", 1.0, 0.3333, 0.4334], ["N", 0.0, 0.5, 0.4198], ["N", 0.1667, 0.8333, 0.4198], ["N", 0.0, 0.0, 0.4198], ["N", 0.1667, 0.3333, 0.4198], ["N", 0.3333, 0.6667, 0.4198], ["N", 0.3333, 0.1667, 0.4198], ["N", 0.5, 0.5, 0.4198], ["N", 0.6667, 0.8333, 0.4198], ["N", 0.5, 0.0, 0.4198], ["N", 0.6667, 0.3333, 0.4198], ["N", 0.8333, 0.6667, 0.4198], ["N", 0.8333, 0.1667, 0.4198], ["Ga", 0.0, 0.5, 0.3779], ["Ga", 0.1667, 0.8333, 0.3779], ["Ga", 0.0, 0.0, 0.3779], ["Ga", 0.1667, 0.3333, 0.3779], ["Ga", 0.3333, 0.6667, 0.3779], ["Ga", 0.3333, 0.1667, 0.3779], ["Ga", 0.5, 0.5, 0.3779], ["Ga", 0.6667, 0.8333, 0.3779], ["Ga", 0.5, 0.0, 0.3779], ["Ga", 0.6667, 0.3333, 0.3779], ["Ga", 0.8333, 0.6667, 0.3779], ["Ga", 0.8333, 0.1667, 0.3779], ["N", 0.1667, 0.6667, 0.3642], ["N", 0.3333, 1.0, 0.3642], ["N", 0.1667, 0.1667, 0.3642], ["N", 0.3333, 0.5, 0.3642], ["N", 0.5, 0.8333, 0.3642], ["N", 0.5, 0.3333, 0.3642], ["N", 0.6667, 0.6667, 0.3642], ["N", 0.8333, 1.0, 0.3642], ["N", 0.6667, 0.1667, 0.3642], ["N", 0.8333, 0.5, 0.3642], ["N", 0.0, 0.8333, 0.3642], ["N", 1.0, 0.3333, 0.3642], ["H", 0.3333, 1.0, 0.3424], ["H", 0.1667, 0.1667, 0.3424], ["H", 0.3333, 0.5, 0.3424], ["H", 0.5, 0.8333, 0.3424], ["H", 0.6667, 0.6667, 0.3424], ["H", 0.6667, 0.1667, 0.3424], ["H", 0.8333, 0.5, 0.3424], ["H", 0.0, 0.8333, 0.3424], ["H", 1.0, 0.3333, 0.3424], ["Ga", 0.0002, 0.4982, 0.9985], ["Ga", 0.1665, 0.8321, 0.9988], ["Ga", 0.0007, 0.0002, 0.9991], ["Ga", 0.1693, 0.3336, 0.9987], ["Ga", 0.3293, 0.6622, 0.0001], ["Ga", 0.3346, 0.1668, 0.9987], ["Ga", 0.4982, 0.5031, 0.9984], ["Ga", 0.6662, 0.8345, 0.9992], ["Ga", 0.4995, 0.9972, 0.0074], ["Ga", 0.6637, 0.3313, 0.9986], ["Ga", 0.8332, 0.6663, 0.0068], ["Ga", 0.8377, 0.1662, 0.9996], ["N", 0.1636, 0.6652, 0.0136], ["N", 0.3329, 0.9997, 0.014], ["N", 0.1685, 0.1653, 0.0135], ["N", 0.3318, 0.4986, 0.0143], ["N", 0.4971, 0.8296, 0.0147], ["N", 0.5007, 0.3353, 0.0127], ["N", 0.6666, 0.6674, 0.0138], ["N", 0.8338, 0.999, 0.0135], ["N", 0.669, 0.1661, 0.0134], ["N", 0.8315, 0.4969, 0.0132], ["N", 0.0007, 0.8341, 0.0138], ["N", 0.0022, 0.3341, 0.0135], ["Ga", 0.1662, 0.6662, 0.055], ["Ga", 0.3315, 0.0003, 0.056], ["Ga", 0.1672, 0.1673, 0.0549], ["Ga", 0.3324, 0.4991, 0.0553], ["Ga", 0.4992, 0.8309, 0.0563], ["Ga", 0.4998, 0.3339, 0.0546], ["Ga", 0.6646, 0.6663, 0.0559], ["Ga", 0.8338, 0.0001, 0.055], ["Ga", 0.669, 0.1682, 0.0559], ["Ga", 0.8336, 0.498, 0.0557], ["Ga", 0.0017, 0.8355, 0.0559], ["Ga", 0.0015, 0.334, 0.0549], ["N", 0.0, 0.5, 0.0692], ["N", 0.1667, 0.8333, 0.0692], ["N", 0.0, 0.0, 0.0692], ["N", 0.1667, 0.3333, 0.0692], ["N", 0.3333, 0.6667, 0.0692], ["N", 0.3333, 0.1667, 0.0692], ["N", 0.5, 0.5, 0.0692], ["N", 0.6667, 0.8333, 0.0692], ["N", 0.5, 0.0, 0.0692], ["N", 0.6667, 0.3333, 0.0692], ["N", 0.8333, 0.6667, 0.0692], ["N", 0.8333, 0.1667, 0.0692], ["Ga", 0.0, 0.5, 0.1111], ["Ga", 0.1667, 0.8333, 0.1111], ["Ga", 0.0, 0.0, 0.1111], ["Ga", 0.1667, 0.3333, 0.1111], ["Ga", 0.3333, 0.6667, 0.1111], ["Ga", 0.3333, 0.1667, 0.1111], ["Ga", 0.5, 0.5, 0.1111], ["Ga", 0.6667, 0.8333, 0.1111], ["Ga", 0.5, 0.0, 0.1111], ["Ga", 0.6667, 0.3333, 0.1111], ["Ga", 0.8333, 0.6667, 0.1111], ["Ga", 0.8333, 0.1667, 0.1111], ["N", 0.1667, 0.6667, 0.1248], ["N", 0.3333, 1.0, 0.1248], ["N", 0.1667, 0.1667, 0.1248], ["N", 0.3333, 0.5, 0.1248], ["N", 0.5, 0.8333, 0.1248], ["N", 0.5, 0.3333, 0.1248], ["N", 0.6667, 0.6667, 0.1248], ["N", 0.8333, 1.0, 0.1248], ["N", 0.6667, 0.1667, 0.1248], ["N", 0.8333, 0.5, 0.1248], ["N", 0.0, 0.8333, 0.1248], ["N", 1.0, 0.3333, 0.1248], ["Ga", 0.1667, 0.6667, 0.1666], ["Ga", 0.3333, 1.0, 0.1666], ["Ga", 0.1667, 0.1667, 0.1666], ["Ga", 0.3333, 0.5, 0.1666], ["Ga", 0.5, 0.8333, 0.1666], ["Ga", 0.5, 0.3333, 0.1666], ["Ga", 0.6667, 0.6667, 0.1666], ["Ga", 0.8333, 1.0, 0.1666], ["Ga", 0.6667, 0.1667, 0.1666], ["Ga", 0.8333, 0.5, 0.1666], ["Ga", 0.0, 0.8333, 0.1666], ["Ga", 1.0, 0.3333, 0.1666], ["N", 0.0, 0.5, 0.1803], ["N", 0.1667, 0.8333, 0.1803], ["N", 0.0, 0.0, 0.1803], ["N", 0.1667, 0.3333, 0.1803], ["N", 0.3333, 0.6667, 0.1803], ["N", 0.3333, 0.1667, 0.1803], ["N", 0.5, 0.5, 0.1803], ["N", 0.6667, 0.8333, 0.1803], ["N", 0.5, 0.0, 0.1803], ["N", 0.6667, 0.3333, 0.1803], ["N", 0.8333, 0.6667, 0.1803], ["N", 0.8333, 0.1667, 0.1803], ["Ga", 0.0, 0.5, 0.2222], ["Ga", 0.1667, 0.8333, 0.2222], ["Ga", 0.0, 0.0, 0.2222], ["Ga", 0.1667, 0.3333, 0.2222], ["Ga", 0.3333, 0.6667, 0.2222], ["Ga", 0.3333, 0.1667, 0.2222], ["Ga", 0.5, 0.5, 0.2222], ["Ga", 0.6667, 0.8333, 0.2222], ["Ga", 0.5, 0.0, 0.2222], ["Ga", 0.6667, 0.3333, 0.2222], ["Ga", 0.8333, 0.6667, 0.2222], ["Ga", 0.8333, 0.1667, 0.2222], ["N", 0.1667, 0.6667, 0.2359], ["N", 0.3333, 1.0, 0.2359], ["N", 0.1667, 0.1667, 0.2359], ["N", 0.3333, 0.5, 0.2359], ["N", 0.5, 0.8333, 0.2359], ["N", 0.5, 0.3333, 0.2359], ["N", 0.6667, 0.6667, 0.2359], ["N", 0.8333, 1.0, 0.2359], ["N", 0.6667, 0.1667, 0.2359], ["N", 0.8333, 0.5, 0.2359], ["N", 0.0, 0.8333, 0.2359], ["N", 1.0, 0.3333, 0.2359], ["H", 0.3333, 1.0, 0.2577], ["H", 0.1667, 0.1667, 0.2577], ["H", 0.3333, 0.5, 0.2577], ["H", 0.5, 0.8333, 0.2577], ["H", 0.6667, 0.6667, 0.2577], ["H", 0.6667, 0.1667, 0.2577], ["H", 0.8333, 0.5, 0.2577], ["H", 0.0, 0.8333, 0.2577], ["H", 1.0, 0.3333, 0.2577], ["O", 0.8077, 0.1503, 0.6391], ["O", 0.947, 0.3757, 0.7549], ["O", 0.0244, 0.8841, 0.8134], ["Hf", 0.8453, 0.5014, 0.6655], ["O", 0.4857, 0.5235, 0.9606], ["O", 0.7116, 0.2857, 0.8448], ["Mg", 0.6514, 0.6706, 0.6627], ["Hf", 0.4994, 0.1859, 0.9301], ["O", 0.0137, 0.6859, 0.6855], ["Hf", 0.6599, 0.9938, 0.6578], ["Mg", 0.1739, 0.6804, 0.6599], ["O", 0.0111, 0.0071, 0.9601], ["Hf", 0.9416, 0.6527, 0.8941], ["Hf", 0.6122, 0.6525, 0.821], ["O", 0.6371, 0.8278, 0.9618], ["O", 0.3414, 0.3372, 0.6864], ["O", 0.0474, 0.0664, 0.8573], ["Hf", 0.5375, 0.4887, 0.8822], ["Mg", 0.1309, 0.5306, 0.7738], ["Hf", 0.7478, 0.3437, 0.7569], ["O", 0.749, 0.399, 0.7966], ["O", 0.4243, 0.2815, 0.8587], ["O", 0.8396, 0.6703, 0.6403], ["Hf", 0.9025, 0.9563, 0.8239], ["O", 0.14, 0.7087, 0.9037], ["Hf", 0.8891, 0.4659, 0.8313], ["O", 0.3504, 0.1565, 0.9598], ["O", 0.2859, 0.9742, 0.7395], ["O", 0.6587, 0.8283, 0.6397], ["O", 0.1614, 0.8321, 0.9606], ["O", 0.1774, 0.3405, 0.6383], ["Hf", 0.3659, 0.0853, 0.7767], ["O", 0.6729, 0.5097, 0.6855], ["Hf", 0.3445, 0.3998, 0.776], ["O", 0.2254, 0.9397, 0.8567], ["O", 0.1326, 0.9805, 0.6944], ["O", 0.0162, 0.4024, 0.8479], ["O", 0.4669, 0.8478, 0.7423], ["O", 0.8162, 0.7938, 0.6883], ["O", 0.8705, 0.3859, 0.6965], ["O", 0.5113, 0.1353, 0.8092], ["O", 0.3311, 0.0372, 0.9054], ["O", 0.6577, 0.1569, 0.9172], ["O", 0.6665, 0.3064, 0.96], ["O", 0.2005, 0.3402, 0.8636], ["Mg", 0.1527, 0.9736, 0.9364], ["Hf", 0.7612, 0.668, 0.7236], ["Hf", 0.1363, 0.795, 0.8233], ["O", 0.2876, 0.2327, 0.7484], ["O", 0.8437, 0.1076, 0.8396], ["O", 0.9881, 0.4977, 0.9593], ["Mg", 0.3472, 0.3632, 0.9362], ["O", 0.4539, 0.1507, 0.6899], ["Hf", 0.2032, 0.181, 0.7098], ["O", 0.7206, 0.4825, 0.7407], ["O", 0.3175, 0.659, 0.9614], ["O", 0.1765, 0.1663, 0.912], ["O", 0.4147, 0.5264, 0.9081], ["O", 0.753, 0.8222, 0.7965], ["O", 0.6584, 0.5149, 0.843], ["O", 0.8673, 0.1832, 0.9607], ["Hf", 0.5989, 0.8366, 0.7721], ["Hf", 0.4854, 0.6928, 0.9362], ["O", 0.9531, 0.7662, 0.7392], ["O", 0.0519, 0.5936, 0.8045], ["Hf", 0.3227, 0.852, 0.8826], ["O", 0.5298, 0.9692, 0.8638], ["O", 0.0655, 0.2411, 0.7121], ["O", 0.9889, 0.3077, 0.9101], ["O", 0.9951, 0.9905, 0.6381], ["Hf", 0.4751, 0.0169, 0.7175], ["O", 0.1672, 0.8466, 0.6408], ["Mg", 0.3403, 0.0041, 0.6583], ["O", 0.4967, 0.9898, 0.6394], ["Mg", 0.6236, 0.9771, 0.9024], ["O", 0.6645, 0.0144, 0.7933], ["O", 0.4245, 0.8321, 0.9159], ["O", 0.9982, 0.5239, 0.6394], ["Mg", 0.1658, 0.6729, 0.9436], ["O", 0.771, 0.812, 0.8503], ["O", 0.9878, 0.8493, 0.9079], ["Hf", 0.5033, 0.3255, 0.6662], ["O", 0.5547, 0.1641, 0.7511], ["O", 0.2753, 0.9004, 0.7945], ["O", 0.2179, 0.4364, 0.8015], ["O", 0.6383, 0.0278, 0.6982], ["O", 0.1485, 0.631, 0.7356], ["Hf", 0.544, 0.3261, 0.8221], ["O", 0.844, 0.4591, 0.9054], ["Hf", 0.3606, 0.6724, 0.7176], ["Hf", 0.0344, 0.4043, 0.7153], ["O", 0.4543, 0.5737, 0.8507], ["O", 0.348, 0.2333, 0.8001], ["O", 0.7349, 0.6317, 0.8956], ["O", 0.9571, 0.6468, 0.8522], ["O", 0.3149, 0.6495, 0.6383], ["O", 0.4763, 0.6484, 0.6887], ["Hf", 0.2417, 0.1212, 0.8743], ["O", 0.6353, 0.806, 0.9055], ["O", 0.1745, 0.3152, 0.9597], ["O", 0.6439, 0.7277, 0.743], ["O", 0.4977, 0.3413, 0.9129], ["O", 0.4948, 0.4958, 0.6405], ["Hf", 0.9878, 0.853, 0.6636], ["O", 0.5354, 0.4816, 0.7942], ["O", 0.3172, 0.8355, 0.6948], ["O", 0.3708, 0.1784, 0.6384], ["O", 0.257, 0.704, 0.8501], ["O", 0.1966, 0.5348, 0.6888], ["O", 0.8753, 0.0522, 0.9013], ["Hf", 0.3181, 0.4931, 0.6602], ["Hf", 0.1258, 0.7961, 0.7218], ["Hf", 0.842, 0.3303, 0.9339], ["O", 0.3003, 0.5103, 0.7462], ["Hf", 0.0141, 0.163, 0.9366], ["O", 0.4753, 0.691, 0.7985], ["Hf", 0.2459, 0.5136, 0.8417], ["Hf", 0.6446, 0.0876, 0.8313], ["O", 0.6759, 0.3578, 0.641], ["Hf", 0.8167, 0.8487, 0.8922], ["Hf", 0.9954, 0.2261, 0.8703]]}, "definitions": "The barrier for holes is the channel's valence edge less the insulator's, and that for electrons is the insulator's conduction edge less the channel's. By our own rule, the glass's valence edge passes over one filled level for every 20 anions, which in oxides usually puts it 0.2 to 0.7 eV under the highest, and with nitrogen can put it further. Its conduction edge passes over up to as many empty levels that are spread over fewer than ten atoms.", "notes_on_the_results": {"known_limit": "Against 12 measured cases on GaN and SiC, ten of this method's conduction edges were within about 0.8 eV, as often high as low. MgO's was about 3 eV too low, and that of an oxide of Al and Ti 1.5 eV too high. So a change in the barrier for electrons between insulators was no better than predicting none. "}, "run_times": ["r²SCAN and HSE06 on the channel's crystal (4 atoms): 11 s on 16 vCPUs (Intel Xeon).", "melt, quench and vibrations of the glass with PET-MAD, 6 runs (98 atoms): 1,162 to 2,651 s each on 4 vCPUs (AMD EPYC, Intel Xeon).", "r²SCAN relaxation of the glass in the DFT code, 6 runs (98 atoms): 187 to 298 s each on 16 vCPUs (AMD EPYC).", "levels of the glass in the DFT code, once with HSE06 and twice with dielectric-dependent PBE0, 6 runs (98 atoms): 358 to 426 s each on 16 vCPUs (AMD EPYC).", "melt and quench of the insulator on the channel with PET-MAD, 10 runs (289 atoms): 646 to 2,012 s each on 16 vCPUs (AMD EPYC, Intel Xeon).", "r²SCAN relaxation of the stack in the DFT code, 10 runs (379 atoms): 439 to 943 s each on 16 vCPUs (AMD EPYC, Intel Xeon)."]}